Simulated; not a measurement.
{"formula": "PtAg", "space_group": "Pmmn", "property": "optical response and colour of a metal", "method": {"name": "r²SCAN", "program": "dft", "known_error": "In our tests on 21 metals, its reflectance near 633 nm missed the measured one by 4 percentage points in the median, but by 19 to 28 in copper, TiN and AuAl₂, and in an earlier test by 38 in VN."}, "notes": ["The spectrum is that of independent particles, without local fields or spin–orbit coupling. The free electrons' damping isn't calculated, but taken as 0.1 eV. The transitions between bands are smeared by 0.1 eV, and their lifetimes, which would smooth peaks and dips, are left out.", "A reflectance is a flat surface's at normal incidence, and the colour is that of its mirror reflection in daylight. They and ε are means over polarisations. The film is free-standing and has that mean ε, and the sunlight is AM1.5G. The sphere is far smaller than the wavelength, and a value for a range is a mean over photon energy.", "r²SCAN puts the filled d bands of Ag too high, so any transitions from them begin too low, in a true metal by some tenths of an eV.", "The lowest plasmon is taken as the first energy at which ε₁ rises through zero with an ε₂ under 2, or under 5 if that zero is sharp."], "structure": {"origin_choice": 2, "cell": {"a": 2.802, "b": 4.747, "c": 4.871}, "sites": [["Pt", "2a", 0.25, 0.25, 0.0116], ["Ag", "2b", 0.25, 0.75, 0.4854]], "relaxed_in": "r²SCAN", "starting_structure": "a calculated one from the Alexandria database"}, "values": {"unscreened_plasma_energy_of_free_electrons_eV": 7.25, "least_unscreened_plasma_energy_over_polarisations_eV": 5.9, "polarisation_of_plasmon_and_onset": "along a", "lowest_plasmon_eV": null, "interband_onset_eV": null, "reflectance_percent": {"450 nm": 52, "550 nm": 61, "633 nm": 66, "650 nm": 67}, "permittivity_at_633_nm": {"ε1": -9.7, "ε2": 14}, "interband_ε2": {"0.5 eV": 25, "0.75 eV": 28, "1 eV": 27, "1.25 eV": 21, "1.5 eV": 18, "2 eV": 13, "3 eV": 9.7, "5 eV": 5.4}, "plasmonic_quality_−ε1/ε2_at_633_nm": 0.7, "colour_CIELAB": {"L*": 82, "a*": 1, "b*": 8, "C*": 8}, "sunlight_absorbed_by_an_opaque_piece_percent": 30, "daylight_through_a_10_nm_film_percent": 32, "width_of_hyperbolic_range_eV": 0.0, "absorption_of_a_small_sphere_in_water_um2_per_um3": {"400 to 700 nm": 22, "700 to 1350 nm": 3.9}, "mean_interband_ε2_from_800_to_2500_nm": 24}, "ground_state": {"method": "r²SCAN", "program": "dft", "energy_above_hull_meV_per_atom": 37, "magnetic_order": "none"}, "notes_on_the_results": {"notes": ["The free electrons' plasma energy is 7.25 eV (8.0 along a, 7.7 along b and 5.9 along c). The plasmon is given for light polarised along a, where the crystal conducts best. That polarisation's ε₁ first rises through zero at 5.91 eV, but with an ε₂ of 4.2 that is too damped to count as a plasmon. With such a loss a zero counts only if its width is under a fifth of its energy, and this one's width is more than that energy. That polarisation has no plasmon up to 24 eV.", "Up to 8 eV, the mean ε₂ of the transitions between bands has a local peak of 29 at 0.8 eV. For light polarised along a, the ε₂ of the transitions between bands is already over 1 at 0.3 eV, the lowest energy that is looked at, so no onset is given.", "At 633 nm, by axis, ε is −13 + 11i along a, −10 + 13i along b and −6.3 + 19i along c. Depending on the polarisation, it reflects 73% along a, 66% along b and 60% along c, a contrast of 13 points.", "The absorption of a small sphere of it in water has no strong, clear peak between 0.5 and 5 eV, but rises to 78 μm² per μm³ by 5 eV. The sphere's plasmon needs ε₁ near −3.5 and a small ε₂.", "From 6.23 eV to 8 eV, the highest that is looked at, ε₁ is negative for one polarisation and positive for another, and that is the widest of several such stretches. But to count as hyperbolic it has to be larger in size than ε₂ in both, and no such range is 0.05 eV wide. Within that stretch it comes nearest at 7.72 eV, where ε is 0.69 + 3.9i along a, −0.63 + 3.8i along b and 0.36 + 3.2i along c.", "The remaining notes are on the crystal's structure and ground state.", "The crystal lies 37 meV per atom above another structure of this formula, one from the Materials Project in space group R-3m."]}, "run_times": {"this_property": ["r²SCAN single point with independent-particle optics (4 atoms, 924 k-points, 462-point k-mesh for the optics, 71 bands, k·p interpolation between the k-points): 81 s on 4 vCPUs (Intel Xeon)."]}}